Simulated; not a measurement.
{"formula": "GdAlO3", "space_group": "Pnma", "property": "altermagnetism and spin splitting", "method": {"name": "r²SCAN", "program": "dft", "known_error": "Its classing of a given order agreed with a second analysis for all 137 antiferromagnets in our tests, so it is as sure as the calculated order and structure."}, "notes": ["The remaining notes are on the crystal's structure and ground state.", "The gap in r²SCAN is typically 20 to 30% too narrow, by our tests.", "r²SCAN can choose the wrong magnetic order, or give one to a crystal that really has none."], "structure": {"cell": {"a": 5.307, "b": 7.444, "c": 5.247}, "sites": [["Gd", "4c", 0.0397, 0.25, 0.491], ["Al", "4a", 0, 0, 0], ["O", "4c", 0.4849, 0.25, 0.5742], ["O", "8d", 0.2147, 0.5394, 0.7152]], "relaxed_in": "r²SCAN", "starting_structure": "a measured one from the Crystallography Open Database"}, "values": {"is_altermagnet": false, "largest_spin_moment_within_a_sphere_μB": 6.86, "best_other_order_less_best_altermagnet_meV_per_magnetic_atom": -0.9}, "measured": ["Measured: ordered moment 6.1 μB (for Gd, below 0.83 of the Néel temperature, neutron diffraction)."], "ground_state": {"method": "r²SCAN", "program": "dft", "energy_above_hull_meV_per_atom": 0, "magnetic_order": "antiferromagnetic"}, "notes_on_the_results": {"notes": ["In the calculated order, spins are opposed in all of the Gd–Gd pairs at 3.67 Å and in all at 3.75 Å. The real crystal's pattern can be another.", "It isn't an altermagnet, since an inversion takes one spin's atoms to the other's, which makes the two spins' bands the same at every k-point. Of the orders that were searched, the best altermagnet lies 0.9 meV per Gd higher. That compares the best order of each sort on the structure and k-points of the search's rougher runs, and so leaves out what each gains by relaxing."]}}